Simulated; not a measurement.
{"formula": "La2Ga2Al5", "space_group": "P4/mmm", "property": "optical response and colour of a metal", "method": {"name": "r²SCAN", "program": "dft", "known_error": "In our tests on 21 metals, its reflectance near 633 nm missed the measured one by 4 percentage points in the median, but by 19 to 28 in copper, TiN and AuAl₂, and in an earlier test by 38 in VN."}, "notes": ["The spectrum is that of independent particles, without local fields or spin–orbit coupling. The free electrons' damping isn't calculated, but taken as 0.1 eV. The transitions between bands are smeared by 0.1 eV, and their lifetimes, which would smooth peaks and dips, are left out.", "A reflectance is a flat surface's at normal incidence, and the colour is that of its mirror reflection in daylight. They and ε are means over polarisations. The film is free-standing and has that mean ε, and the sunlight is AM1.5G. The sphere is far smaller than the wavelength, and a value for a range is a mean over photon energy.", "r²SCAN misplaces the f levels of La, so the transitions from or to them are unreliable.", "The lowest plasmon is taken as the first energy at which ε₁ rises through zero with an ε₂ under 2, or under 5 if that zero is sharp. The strongest peak of energy loss can lie far higher. Over 8 eV ε₁ often grazes zero, so the plasmon can be many eV wide, and another zero could have counted. Its energy hasn't been tested against measurement."], "structure": {"cell": {"a": 4.294, "c": 10.272}, "sites": [["La", "1a", 0, 0, 0], ["La", "1b", 0, 0, 0.5], ["Ga", "2h", 0.5, 0.5, 0.3809], ["Al", "1c", 0.5, 0.5, 0], ["Al", "4i", 0, 0.5, 0.2293]], "relaxed_in": "r²SCAN", "starting_structure": "a calculated one from the Alexandria database"}, "values": {"unscreened_plasma_energy_of_free_electrons_eV": 3.97, "least_unscreened_plasma_energy_over_polarisations_eV": 3.24, "polarisation_of_plasmon_and_onset": "across c", "lowest_plasmon_eV": 13.85, "interband_onset_eV": null, "reflectance_percent": {"450 nm": 67, "550 nm": 67, "633 nm": 64, "650 nm": 64}, "permittivity_at_633_nm": {"ε1": 1.4, "ε2": 43}, "interband_ε2": {"0.5 eV": 56, "0.75 eV": 40, "1 eV": 36, "1.25 eV": 33, "1.5 eV": 33, "2 eV": 42, "3 eV": 17, "5 eV": 7.3}, "colour_CIELAB": {"L*": 85, "a*": -2, "b*": -1, "C*": 2}, "sunlight_absorbed_by_an_opaque_piece_percent": 36, "daylight_through_a_10_nm_film_percent": 10, "width_of_hyperbolic_range_eV": 0.0, "absorption_of_a_small_sphere_in_water_um2_per_um3": {"400 to 700 nm": 9.3, "700 to 1350 nm": 3.6}, "mean_interband_ε2_from_800_to_2500_nm": 38}, "ground_state": {"method": "r²SCAN", "program": "dft", "energy_above_hull_meV_per_atom": 94, "magnetic_order": "none"}, "notes_on_the_results": {"notes": ["The free electrons' plasma energy is 3.97 eV (4.3 across c and 3.2 along c). The plasmon is given for light polarised across c, where the crystal conducts best. That polarisation's ε₁ first rises through zero at 0.92 eV, but with an ε₂ of 42 that is too damped to count as a plasmon. The lowest zero that is sharp, or has little loss, is the plasmon at 13.85 eV.", "Up to 8 eV, the mean ε₂ of the transitions between bands has a local peak of 43 at 1.9 eV. For light polarised across c, the ε₂ of the transitions between bands is already over 1 at 0.3 eV, the lowest energy that is looked at, so no onset is given. A clear window, in which it stays under 1 just above the plasmon, is looked for only where the plasmon lies under 5 eV.", "At 633 nm, by axis, ε is 2.1 + 37i across c and −0.11 + 54i along c. Depending on the polarisation, it reflects 62% across c and 68% along c, a contrast of 6 points.", "The absorption of a small sphere of it in water has no strong, clear peak between 0.5 and 5 eV, but rises to 73 μm² per μm³ by 5 eV. The sphere's plasmon needs ε₁ near −3.5 and a small ε₂.", "From 0.56 eV to 0.92 eV, ε₁ is negative for one polarisation and positive for another, and that is the widest of several such stretches. But to count as hyperbolic it has to be larger in size than ε₂ in both, and no such range is 0.05 eV wide. Within that stretch it comes nearest at 0.68 eV, where ε is −15 + 55i across c and 10 + 35i along c."]}, "run_times": {"this_property": ["r²SCAN single point with independent-particle optics (9 atoms, 294 k-points, 147-point k-mesh for the optics, 112 bands, k·p interpolation between the k-points): 42 s on 4 vCPUs (AMD EPYC)."]}}